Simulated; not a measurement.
{"formula": "LaCuIn6", "space_group": "P4/mmm", "property": "plasma frequency and Fermi velocity", "method": {"name": "r²SCAN", "program": "The DFT code and BoltzTraP2 26.3.1", "known_error": "In our tests on 28 metals, its plasma frequencies missed the measured ones by 13% in the median and were mostly too high, most of all in the magnets Fe and FeSn, at 1.7 and 2.6 times the measured."}, "notes": ["BoltzTraP2 interpolated the bands from 12166 irreducible k-points. The sums over the Fermi surface are at 300 K, without spin–orbit coupling. The plasma frequency is Drude's, unscreened. All electrons are taken to have one mean free path λ, which isn't calculated. Correlations that make electrons heavier are left out."], "structure": {"cell": {"a": 4.799, "c": 8.729}, "sites": [["La", "1a", 0, 0, 0], ["Cu", "1b", 0, 0, 0.5], ["In", "2h", 0.5, 0.5, 0.1537], ["In", "4i", 0, 0.5, 0.3348]], "relaxed_in": "r²SCAN", "starting_structure": "a calculated one from the Alexandria database"}, "values": {"plasma_frequency_eV": 4.16, "rms_fermi_velocity_1e5_m_per_s": 7.56, "resistivity_times_mean_free_path_1e-16_ohm_m2": 23.2, "lowest_plasma_frequency_eV": 3.37, "highest_plasma_frequency_eV": 4.51, "resistivity_times_mean_free_path_along_best_axis_1e-16_ohm_m2": 20.3, "resistivity_times_mean_free_path_along_worst_axis_1e-16_ohm_m2": 32.7}, "ground_state": {"method": "r²SCAN", "program": "dft", "energy_above_hull_meV_per_atom": 65, "magnetic_order": "none"}, "notes_on_the_results": {"notes": ["The plasma frequency is 4.51 eV in the ab plane and 3.37 along c, with a root mean square of 4.16. On their own k-mesh, these sums have 0.29 states per eV and atom at the Fermi level.", "The resistivity times λ is 20.3 × 10⁻¹⁶ Ω m² in the ab plane and 32.7 along c, with a harmonic mean of 23.2."]}, "run_times": {"this_property": ["r²SCAN single point with band energies, 2 runs (8 atoms, 216 k-points): 20 s (bands at 50 k-points) and 25 s (bands at 108 k-points) on 4 vCPUs (Intel Xeon).", "r²SCAN single point with band energies, 18 runs (8 atoms, 216 k-points): from 12 s (bands at 256 k-points) to 92 s (bands at 2,028 k-points) on 16 vCPUs (Intel Xeon), summing to 12 min.", "BoltzTraP2, band interpolation and Boltzmann transport, 5 runs (8 atoms): from 6 s (6 bands, 50 irreducible k-points) to 25 s (6 bands, 1,680 irreducible k-points) on 4 vCPUs (Intel Xeon), summing to 62 s.", "BoltzTraP2, band interpolation and Boltzmann transport, 2 runs (8 atoms, 6 bands): 1.9 min (4,466 irreducible k-points) and 12 min (12,166 irreducible k-points) on 32 vCPUs.", "Together these used 10 vCPU-hours."]}}